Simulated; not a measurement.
{"formula": "Sr16Mn8O29", "space_group": "P1", "property": "relaxed structure and formation energy", "method": {"name": "r²SCAN+U (U = 1.7 eV on Mn)", "program": "dft", "known_error": "On oxides and halides with a U in our tests, it missed measured formation enthalpies by 0.03 eV per atom and volumes by 1% on average. Its competing phases and elements may have used any of our builds. Put on one zero, their energies agreed within 0.13 meV per atom in nine of ten, but about one magnetic run in fifty ended in another state."}, "notes": ["A learned potential took the relaxation's first steps, and DFT finished it. No distortion of lower symmetry was looked for, except any that an order of spins or orbitals brings, so the crystal may be unstable against one.", "The hull is built from a list of measured and predicted phases of these elements, in the same method. Most of those were relaxed by a learned potential and then loosely by DFT, which in a few left the potential's cell as it was.", "The energies of the metals with a U, and of O₂, F₂ and Cl₂, each have a shift that is fitted to measured formation enthalpies.", "A label such as Sr1 counts that element's sites, in the structure's order.", "The formation energy is relative to fcc Sr (ferromagnetic in r²SCAN, unlike the real metal; the moments lower that metal by about 8 meV per Sr atom), Mn's fitted energy and O₂'s fitted energy.", "Our list of phases has no other structure of this formula, so none was compared.", "The relaxed crystal is itself among the listed phases, one from the Materials Project.", "In our tests on oxides, the gap in r²SCAN with a U missed measured ones by 0.5 eV on average, and was about as often too wide as too narrow.", "r²SCAN+U can choose the wrong magnetic order, or give one to a crystal that really has none."], "caution": "Some of these results are doubtful; see the notes after them.", "values": {"formation_energy_eV_per_atom": -2.766, "energy_above_hull_meV_per_atom": 0, "band_gap_eV": 1.58, "gap_is_direct": false, "least_direct_gap_eV": 1.61, "density_g_per_cm3": 5.23, "volume_Å3_per_atom": 13.81, "magnetic_order": "ferrimagnetic", "kind_of_order_is_decided_in_this_method": true, "net_moment_μB_per_formula_unit": 0.0, "dimensions_of_bonding": 3, "is_polar": true, "nearest_neighbours_Å": {"Mn–O": 1.85, "Sr–O": 2.43}, "neighbours": {"Sr1 and Sr8": "8 O at 2.47 to 2.72 Å", "Sr2, Sr6, Sr7 and Sr15": "9 O at 2.51 to 2.83 Å", "Sr3 and Sr13": "8 O at 2.47 to 2.85 Å", "Sr4, Sr5, Sr11 and Sr14": "8 O at 2.48 to 2.74 Å", "Sr9 and Sr16": "7 O at 2.43 to 2.64 Å", "Sr10": "9 O at 2.52 to 2.82 Å", "Sr12": "9 O at 2.51 to 2.78 Å", "Mn1, Mn4, Mn5, Mn6, Mn7 and Mn8": "5 O at 1.85 to 2.04 Å [MnO₅ square pyramid]", "Mn2 and Mn3": "6 O at 1.85 to 1.99 Å [MnO₆ octahedron]", "O1, O2, O3, O8, O9, O10, O11, O16, O17, O18, O24 and O25": "2 Mn at 1.85 to 2.04 Å (170 to 176° apart) and 4 Sr at 2.53 to 2.75 Å", "O4, O5, O6, O7, O12, O13, O14, O15, O19, O20, O21, O22, O26, O27, O28 and O29": "1 Mn at 1.92 to 1.99 Å and 5 Sr at 2.43 to 2.83 Å", "O23": "2 Mn at 1.92 Å (162° apart) and 4 Sr (2 at 2.52, 1 at 2.84 and 1 at 2.85 Å)"}, "shortest_distances_of_other_pairs_Å": {"Sr–Mn": 3.19, "Sr–Sr": 3.52, "Mn–Mn": 3.72}, "lowest_mixture_of_other_formulas": [{"formula": "Sr6Mn3O11", "space_group": "Immm", "share_of_atoms": 0.755, "formation_energy_eV_per_atom": -2.765, "structure_is_from": "our own calculations"}, {"formula": "Sr4Mn2O7", "space_group": "P2_1/c", "share_of_atoms": 0.245, "formation_energy_eV_per_atom": -2.769, "structure_is_by_analogy": true}], "energy_above_that_mixture_meV_per_atom": 0}, "structure": {"cell": {"a": 6.829, "b": 10.244, "c": 10.803, "alpha": 90.12, "beta": 90.06, "gamma": 104.39}, "sites": [["Sr", "1a", 0, 0, 0], ["Sr", "1a", 0.0031, 0.9868, 0.5052], ["Sr", "1a", 0.1775, 0.5864, 0.2625], ["Sr", "1a", 0.1966, 0.6032, 0.765], ["Sr", "1a", 0.2336, 0.231, 0.2506], ["Sr", "1a", 0.2566, 0.2436, 0.7556], ["Sr", "1a", 0.4243, 0.8469, 0.5083], ["Sr", "1a", 0.4464, 0.8504, 0.0034], ["Sr", "1a", 0.4817, 0.493, 0.512], ["Sr", "1a", 0.5067, 0.491, 0.01], ["Sr", "1a", 0.6766, 0.0841, 0.2491], ["Sr", "1a", 0.6817, 0.1011, 0.7543], ["Sr", "1a", 0.7359, 0.7343, 0.2607], ["Sr", "1a", 0.754, 0.7502, 0.764], ["Sr", "1a", 0.9284, 0.3508, 0.0065], ["Sr", "1a", 0.9446, 0.3374, 0.5082], ["Mn", "1a", 0.2128, 0.9153, 0.253], ["Mn", "1a", 0.2171, 0.921, 0.7595], ["Mn", "1a", 0.463, 0.1677, 0.006], ["Mn", "1a", 0.4708, 0.1692, 0.5055], ["Mn", "1a", 0.7111, 0.4151, 0.2613], ["Mn", "1a", 0.7202, 0.4201, 0.755], ["Mn", "1a", 0.9581, 0.665, 0.5085], ["Mn", "1a", 0.9725, 0.6725, 0.0078], ["O", "1a", 0.081, 0.7852, 0.6406], ["O", "1a", 0.083, 0.7872, 0.3686], ["O", "1a", 0.105, 0.8057, 0.8946], ["O", "1a", 0.1811, 0.5826, 0.5182], ["O", "1a", 0.2142, 0.6006, 0.018], ["O", "1a", 0.2276, 0.2493, 0.0065], ["O", "1a", 0.2474, 0.2538, 0.4965], ["O", "1a", 0.3286, 0.0307, 0.1207], ["O", "1a", 0.3331, 0.036, 0.6332], ["O", "1a", 0.3464, 0.0525, 0.8748], ["O", "1a", 0.355, 0.0552, 0.3773], ["O", "1a", 0.4355, 0.8269, 0.2478], ["O", "1a", 0.4525, 0.8436, 0.7581], ["O", "1a", 0.471, 0.4831, 0.2682], ["O", "1a", 0.4962, 0.5072, 0.7495], ["O", "1a", 0.5781, 0.284, 0.142], ["O", "1a", 0.5889, 0.2944, 0.8905], ["O", "1a", 0.6056, 0.3056, 0.6195], ["O", "1a", 0.6988, 0.0931, 0.0047], ["O", "1a", 0.7109, 0.096, 0.4976], ["O", "1a", 0.721, 0.7375, 0.5163], ["O", "1a", 0.748, 0.7572, 0.0163], ["O", "1a", 0.8163, 0.5204, 0.4042], ["O", "1a", 0.8502, 0.549, 0.8674], ["O", "1a", 0.8532, 0.5554, 0.1361], ["O", "1a", 0.9321, 0.3286, 0.2658], ["O", "1a", 0.9616, 0.3494, 0.7485], ["O", "1a", 0.9705, 0.9831, 0.2447], ["O", "1a", 0.9809, -0.0006, 0.7562]], "relaxed_in": "r²SCAN+U (U = 1.7 eV on Mn)", "before_relaxation": {"source": "a calculated one from the Materials Project", "space_group": "P1", "cell": {"a": 6.823, "b": 10.254, "c": 10.825, "alpha": 90.11, "beta": 90.05, "gamma": 104.24}, "sites": [["Sr", "1a", 0, 0, 0], ["Sr", "1a", 0.0014, 0.9884, 0.5053], ["Sr", "1a", 0.1762, 0.5879, 0.2624], ["Sr", "1a", 0.1947, 0.6042, 0.7645], ["Sr", "1a", 0.2337, 0.2326, 0.2504], ["Sr", "1a", 0.2548, 0.2441, 0.7556], ["Sr", "1a", 0.4239, 0.8476, 0.5082], ["Sr", "1a", 0.4433, 0.8517, 0.0034], ["Sr", "1a", 0.4825, 0.4938, 0.5116], ["Sr", "1a", 0.5044, 0.4919, 0.0098], ["Sr", "1a", 0.6755, 0.0859, 0.2489], ["Sr", "1a", 0.6804, 0.1015, 0.7547], ["Sr", "1a", 0.7352, 0.7357, 0.2604], ["Sr", "1a", 0.7535, 0.7509, 0.7637], ["Sr", "1a", 0.9276, 0.3511, 0.0067], ["Sr", "1a", 0.9426, 0.3395, 0.5077], ["Mn", "1a", 0.2128, 0.9179, 0.2548], ["Mn", "1a", 0.2161, 0.9217, 0.7585], ["Mn", "1a", 0.4628, 0.1694, 0.006], ["Mn", "1a", 0.4677, 0.1684, 0.5069], ["Mn", "1a", 0.7114, 0.4177, 0.2593], ["Mn", "1a", 0.7173, 0.4193, 0.7568], ["Mn", "1a", 0.9592, 0.6681, 0.507], ["Mn", "1a", 0.9689, 0.6716, 0.0066], ["O", "1a", 0.0807, 0.7862, 0.6395], ["O", "1a", 0.0818, 0.7887, 0.3696], ["O", "1a", 0.1024, 0.8051, 0.894], ["O", "1a", 0.1808, 0.5846, 0.517], ["O", "1a", 0.211, 0.6008, 0.0176], ["O", "1a", 0.2276, 0.2505, 0.0062], ["O", "1a", 0.2463, 0.2543, 0.497], ["O", "1a", 0.3275, 0.032, 0.1218], ["O", "1a", 0.3344, 0.0387, 0.6323], ["O", "1a", 0.3437, 0.0523, 0.8759], ["O", "1a", 0.353, 0.0559, 0.3777], ["O", "1a", 0.4343, 0.8289, 0.2488], ["O", "1a", 0.4514, 0.8447, 0.7577], ["O", "1a", 0.4708, 0.4846, 0.2676], ["O", "1a", 0.495, 0.5072, 0.7498], ["O", "1a", 0.5783, 0.2861, 0.1416], ["O", "1a", 0.5889, 0.2956, 0.8883], ["O", "1a", 0.6054, 0.3076, 0.6183], ["O", "1a", 0.6978, 0.0942, 0.0046], ["O", "1a", 0.7087, 0.0975, 0.4975], ["O", "1a", 0.7213, 0.739, 0.5159], ["O", "1a", 0.746, 0.7572, 0.0159], ["O", "1a", 0.816, 0.5223, 0.4035], ["O", "1a", 0.848, 0.5491, 0.8681], ["O", "1a", 0.8508, 0.5557, 0.1362], ["O", "1a", 0.9316, 0.3308, 0.2649], ["O", "1a", 0.9592, 0.3503, 0.7485], ["O", "1a", 0.9703, 0.9846, 0.2456], ["O", "1a", 0.9802, 0.0001, 0.7553]]}}, "notes_on_the_results": {"notes": ["Through its 7 to 9 O, each Sr shares faces with 2 to 5 Sr and 0 to 4 Mn, edges with 4 to 7 Sr and 0 to 4 Mn, and corners with 6 to 8 Sr and 1 Mn. Through its 5 to 6 O, each Mn shares faces with 4 to 8 Sr, edges with 0 to 4 Sr, and corners with 2 Sr and 3 to 4 Mn (Mn–O–Mn 162 to 176°).", "Its opposed Mn moments are equal, as in an antiferromagnet, and it counts as ferrimagnetic only because no symmetry relates their sites.", "Occupations of the d shells' natural orbitals, out of 1 for each spin, with U = 1.7 eV on Mn: Mn1, majority 1.00, 0.99 × 2, 0.93, 0.49 and minority 0.27, 0.15, 0.11, 0.10 × 2; Mn2, majority 0.99 × 3, 0.54, 0.48 and minority 0.31, 0.29, 0.14 × 3; Mn3, majority 0.99 × 3, 0.54, 0.48 and minority 0.31, 0.29, 0.14 × 3; Mn4, majority 1.00, 0.99 × 2, 0.91, 0.49 and minority 0.27, 0.15, 0.11, 0.10 × 2. Other sites are left out.", "The electrons with a U may settle in several states, and this is the lowest that a search found in this cell.", "The band gap runs from the top of the valence bands at the zone-boundary point k = (0, 0.5, 0) in the spin of the negative moments to the bottom of the conduction bands at the zone-boundary point k = (0, 0.5, −0.5) in the other. At their nearest, the two edges' k-points lie 0.29 Å⁻¹ apart. The least direct gap within one spin lies at a point near k = (0, 0.17, −0.22). Here k is in the reciprocal axes of the conventional cell."]}, "run_times": {"relaxation_and_ground_state": ["The learned potential PET-OMat, first guess at the structure, which DFT may not use (53 atoms): 14 s on 4 vCPUs (AMD EPYC).", "r²SCAN+U single point, 8 runs (53 atoms, spin-polarised): from 63 s (8 k-points, light settings) to 4.7 min (18 k-points) on 4 vCPUs, summing to 23 min.", "r²SCAN+U single point, 3 runs (53 atoms, spin-polarised): from 1.8 min to 11 min (both of those: 64 k-points) on 16 vCPUs (AMD EPYC), summing to 15 min.", "r²SCAN+U search for the lowest filling of the orbitals, 2 runs (53 atoms, 4 k-points, spin-polarised, light settings): 72 s to 15 min each on 4 vCPUs.", "r²SCAN+U relaxation, 3 runs (53 atoms, spin-polarised): from 7 s (18 k-points, 5 steps) to 9 s (32 k-points, 6 steps) on one H100 GPU, summing to 23 s.", "r²SCAN+U single point, 56 runs (spin-polarised): from 54 s (53 atoms, 32 k-points, light settings) to 4.9 min (106 atoms, 32 k-points) on 16 vCPUs, summing to 90 min.", "r²SCAN+U relaxation, 2 runs (106 atoms, 12 k-points, spin-polarised): 3.2 min (5 steps) and 4.5 min (6 steps) on 16 vCPUs (AMD EPYC).", "r²SCAN+U single point with band energies (53 atoms, 64 k-points, bands at 62 k-points, spin-polarised): 11 s on one H100 GPU.", "r²SCAN+U single point with band energies (53 atoms, 64 k-points, bands at 59 k-points, spin-polarised): 3.6 min on 16 vCPUs (AMD EPYC).", "Together these used 34 vCPU-hours and 34 s of an H100."]}}